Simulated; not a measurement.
{"material": "amorphous Nb₁₁Te₈₉ oxide", "nominal_atomic_percent": {"Nb": 3.6, "O": 67.27, "Te": 29.13}, "how_its_cells_were_made": "The learned potential PET-MAD-S 1.6 cooled 6 melts of about 100 atoms (starting temperature 2500 to 2900 K) at 55 to 65 K/ps, with its pressure corrected to DFT's, to 45% of their starting temperature, and then to 300 K in a few ps. VASP, in r²SCAN+rVV10 without spin, then relaxed each glass's atoms and volume at 0 K. Springs kept the hot anions from pairing. So fast a quench leaves more disorder than a real glass has, and the composition may really crystallise or unmix.", "cell": "Number 3 of 6. One cell's values scatter about the glass's.", "atoms_in_the_cell": {"Nb": 4, "O": 68, "Te": 29}, "structure": {"method": "A learned potential's quench, last relaxed in r²SCAN+rVV10 by our DFT code.", "cubic_cell_side_angstrom": 11.631, "positions_angstrom": {"Nb": [[8.96, 7.39, 0.47], [3.19, 1.85, 6.0], [2.41, 4.43, 0.11], [2.28, 11.31, 8.83]], "O": [[9.31, 7.09, 4.89], [8.42, 6.68, 2.3], [0.92, 4.34, 1.13], [5.52, 6.1, 2.44], [6.13, 8.5, 3.82], [9.03, 8.32, 7.4], [1.21, 0.06, 1.63], [9.58, 3.78, 1.78], [7.11, 2.94, 7.58], [6.83, 4.07, 1.79], [11.4, 3.22, 8.48], [10.22, 10.12, 8.96], [3.86, 9.68, 5.06], [9.42, 3.7, 6.36], [8.26, 11.42, 10.88], [5.15, 1.82, 5.82], [5.31, 7.44, 7.39], [0.93, 7.72, 6.29], [1.88, 6.92, 8.74], [7.47, 5.57, 6.77], [0.7, 0.68, 8.45], [9.19, 11.55, 1.71], [8.03, 9.12, 0.83], [6.32, 0.06, 8.89], [4.03, 4.44, 1.24], [10.9, 1.31, 3.36], [10.54, 8.25, 1.47], [1.25, 10.35, 5.21], [11.08, 1.96, 0.56], [9.12, 0.9, 8.52], [5.59, 6.01, 4.96], [3.98, 10.09, 8.9], [2.86, 0.73, 4.42], [4.84, 2.1, 2.26], [1.22, 2.32, 6.19], [1.47, 9.05, 1.2], [0.37, 8.67, 10.59], [9.44, 7.98, 10.32], [3.78, 4.04, 10.15], [5.41, 2.01, 11.24], [10.69, 10.2, 3.48], [11.03, 5.93, 3.21], [4.14, 8.24, 1.73], [1.23, 4.62, 10.18], [2.72, 5.76, 3.4], [1.52, 9.66, 8.15], [2.58, 2.41, 0.49], [6.36, 5.15, 9.18], [7.37, 10.68, 3.13], [0.84, 8.18, 3.65], [10.17, 5.91, 0.33], [3.34, 1.18, 9.72], [7.47, 6.52, 11.34], [2.6, 6.42, 0.21], [3.14, 3.55, 4.87], [5.52, 10.1, 11.18], [8.69, 3.42, 11.05], [3.02, 0.38, 7.16], [1.79, 10.93, 10.71], [8.14, 9.66, 5.43], [3.15, 6.0, 6.23], [10.81, 5.82, 8.81], [3.4, 3.02, 7.63], [10.43, 10.94, 6.36], [8.08, 2.09, 3.33], [4.96, 7.18, 10.65], [4.71, 10.91, 2.97], [7.7, 0.74, 5.89]], "Te": [[5.76, 9.87, 9.38], [4.47, 2.6, 9.16], [7.0, 2.38, 5.66], [2.75, 10.56, 3.8], [7.88, 7.88, 5.94], [4.61, 7.27, 3.59], [8.49, 4.35, 7.82], [9.01, 10.55, 7.48], [0.8, 5.05, 8.41], [9.22, 5.63, 3.58], [10.44, 3.99, 11.56], [2.04, 5.08, 4.98], [3.49, 8.06, 0.0], [5.89, 10.37, 4.36], [5.92, 5.51, 10.92], [11.36, 1.81, 7.24], [5.1, 4.09, 2.71], [11.43, 9.17, 5.03], [10.87, 8.29, 9.12], [4.1, 1.25, 0.71], [8.05, 2.6, 1.54], [0.6, 1.8, 2.03], [7.72, 1.18, 9.72], [2.42, 8.09, 7.35], [0.41, 10.28, 0.2], [9.45, 0.03, 3.65], [0.44, 7.3, 2.01], [5.29, 5.71, 6.84], [7.44, 10.85, 1.08]]}}, "density": {"method": "The volume that VASP's r²SCAN+rVV10 gave after the learned potential's quench.", "known_error": "It was 4% from the measured density (root mean square) in 45 oxide glasses and dense films.", "g_per_cm3": 5.45}, "thermal_conductivity": {"method": "Calculated by the harmonic theory of Allen and Feldman, in r²SCAN+rVV10 without spin, by our plane-wave PAW DFT code. That relaxed the cell's atoms again at its volume, to 0.003 eV/Å, and found its force constants by perturbation theory, at 500 eV and Γ. They were interpolated to 4×4×4 wavevectors, with the long-ranged forces of the Born charges. A mode's diffusivity sums its couplings to the others by the heat flux, and we gave that sum's delta function a Gaussian's standard deviation of 0.9 meV, which is four spacings of the lower half of the modes. The modes have Bose–Einstein statistics, and the structure is frozen at every temperature. Anharmonicity, the long free paths of sound waves, any electrons' heat and a film's interfaces are left out.", "known_error": "It usually reads low, and it failed its check on films. For about 55 bulk oxide glasses at room temperature, it gave a median 0.8 of the measured value, and 0.65 to 1.1 for eight in ten. About a quarter of those were measured as diffusivities, which we multiplied by our own heat capacities. For 19 oxide and nitride films the median was 0.8 too, but that range was 0.5 to 1.6, and it predicted the changes between one laboratory's films no better than assuming none. In–Zn and In–Ga–Zn oxides read 0.45 to 0.75, and no oxide of Hf or Zr could be checked. Other temperatures are nearly unchecked, and the cold values can be much lower still, as Si₃N₄'s was at 100 K.", "at_300_k_w_per_m_k": 0.529, "along_x_y_and_z_at_300_k_w_per_m_k": [0.518, 0.565, 0.504], "by_temperature_w_per_m_k": {"100 K": 0.303, "150 K": 0.392, "200 K": 0.453, "250 K": 0.497, "300 K": 0.529, "400 K": 0.57, "500 K": 0.593, "600 K": 0.608}}, "dielectric_response": {"method": "Perturbation theory in r²SCAN+rVV10 by our DFT code, on a shifted 2×2×2 mesh, with the ions' part from the harmonic modes at Γ. One soft mode can dominate that part in a cell.", "known_error": "These weren't themselves checked against measurements. In 356 oxide cells both constants were a median 2% above those of a method in VASP, whose static constant erred by about 25% against measured oxides. That one was 1.6 to 1.8 times too high for five of nine films with much La or Zr, and only 0.4 to 0.6 of the four highest measured constants, those of Nb₂O₅, SrTa₂O₆, LaLuO₃ and a bismuth borate.", "electronic_dielectric_constant": 4.71, "static_dielectric_constant": 24.6, "mean_born_charges_e": {"Nb": 7.42, "O": -2.32, "Te": 4.41}}, "run_times": ["r²SCAN+rVV10 relaxation, perturbation theory with a field and Allen–Feldman sums in our DFT code (101 atoms): 725 s on 16 vCPUs (AMD EPYC)."]}